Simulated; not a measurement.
{"formula": "Ni4N", "space_group": "Pm-3m", "property": "plasma frequency and Fermi velocity", "method": {"name": "r²SCAN", "program": "The DFT code and BoltzTraP2 26.3.1", "known_error": "In our tests on 28 metals, its plasma frequencies missed the measured ones by 13% in the median and were mostly too high, most of all in the magnets Fe and FeSn, at 1.7 and 2.6 times the measured."}, "notes": ["BoltzTraP2 interpolated the bands from 3159 irreducible k-points. The sums over the Fermi surface are at 300 K, without spin–orbit coupling, averaged over magnetic domains. The plasma frequency is Drude's, unscreened. All electrons are taken to have one mean free path λ, which isn't calculated. Correlations that make electrons heavier are left out.", "These are the figures of the magnetic order that is given, and can change much with that order.", "The remaining notes are on the crystal's structure and ground state.", "r²SCAN can give a metal moments that are too large, or that the real one lacks, and can choose the wrong order."], "caution": "The crystal's structure or ground state is in some doubt; see the notes after the results.", "structure": {"cell": {"a": 3.699}, "sites": [["Ni", "1a", 0, 0, 0], ["Ni", "3c", 0, 0.5, 0.5], ["N", "1b", 0.5, 0.5, 0.5]], "relaxed_in": "r²SCAN", "starting_structure": "a calculated one from the Alexandria database"}, "values": {"plasma_frequency_eV": 3.74, "rms_fermi_velocity_1e5_m_per_s": 2.51, "resistivity_times_mean_free_path_1e-16_ohm_m2": 9.57, "spin_polarisation_of_current_percent": 2}, "ground_state": {"method": "r²SCAN", "program": "dft", "energy_above_hull_meV_per_atom": 90, "magnetic_order": "ferrimagnetic", "kind_of_order_is_decided_in_this_method": false}, "notes_on_the_results": {"notes": ["The mean plasma frequency is 2.68 eV for the majority spin and 2.61 eV for the minority spin, which add in squares. In these sums the two spins have 0.24 and 0.62 states per eV and atom, with root-mean-square velocities of 3.37 and 2.07 × 10⁵ m/s. With one relaxation time, the current's spin polarisation is 2%, in favour of the majority spin.", "The remaining notes are on the crystal's structure and ground state.", "Learned potentials relaxed some other structures of this formula and put them higher, and DFT didn't calculate them, so one may still be lower.", "The magnetic order is undecided, since the runs disagree on how the lowest states rank.", "In its magnetic order, a distortion strains the crystal by up to 0.3% and shifts atoms by up to 0.02 Å, which is averaged out in the structure that is given."]}, "run_times": {"this_property": ["r²SCAN single point with band energies, 17 runs (10 atoms, 1,024 k-points, spin-polarised): from 24 s (bands at 320 k-points) to 46 s (bands at 476 k-points) on 16 vCPUs, summing to 8.2 min.", "BoltzTraP2, band interpolation and Boltzmann transport, 5 runs (10 atoms): from 8 s (18 bands, 90 irreducible k-points) to 94 s (19 bands, 3,159 irreducible k-points) on 4 vCPUs (Intel Xeon), summing to 2.2 min.", "Together these used 2.3 vCPU-hours."]}}